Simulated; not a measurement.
{"material": "monolayer WSSe (S side down) on Ag(100)", "family": "contacts to monolayer semiconductors", "design": {"channel": "S-down-WSSe", "contact": "Ag", "face": "(100)"}, "system": "monolayer WSSe (S side down) on Ag(100)", "channel": "WSSe (S side down)", "contact": "Ag", "contact_structure": "fcc", "contact_face": "(100)", "method": "One unstrained sheet on a slab of the contact, relaxed in r²SCAN+rVV10 by our DFT code, with 0.1 eV of Gaussian smearing, from a structure that the learned potential PET-MAD had chosen and relaxed. The Fermi level and the electrostatic potential are from r²SCAN+rVV10 single points in our DFT code. The work of separation is from r²SCAN+rVV10 single points on the whole and its two parts, in our DFT code. The free sheet's HSE06 band edges, from our DFT code, with corrections for spin–orbit coupling and the k-mesh from r²SCAN+rVV10 in VASP 6.6.1 (our patched build), are placed by the electrostatic potential at the sheet's innermost atoms. The values are the cells' weighted mean. The sheet can shift the work function even of this contact's underside, so that is taken from a single point on each bare slab, with the contact's atoms left in place, in r²SCAN+rVV10 in our DFT code. The change in the vacuum level is counted from that bare underside too, so it includes any change that the sheet makes by moving the contact's top atoms.", "check_against_measurements": {"summary": "Against published spectra of 18 monolayers on clean conductors (such as those of Bruix et al.), hole barriers were 0.20 eV off (root mean square, and 0.64 at worst), and the change from one channel to another 0.13 eV off, while three monolayer transistors' electron barriers (Xing et al. and Liu et al.) were 0.16 to 0.63 eV under the calculated ones. The change from one contact to another is much less sure: in those spectra it was 0.23 eV off, no better than predicting no change (0.20), and in devices, mostly of thicker flakes that were calculated as one sheet, it was 0.34 eV off against 0.42, a gain that rests on one laboratory's series, with only 5 of 14 large calculated changes measured at half their size or more. One more measured contact gave no result, as its relaxation didn't settle. A later comparison, with one spectrum each of MoSSe, WSSe, PtTe₂, phosphorene, arsenene and PbI₂ (such as that of Sakano et al.), was worse: their hole barriers were 0.38 eV off (0.73 for phosphorene), and a change of channel 0.41 eV, against 0.73 for predicting none. Beyond those, only the dichalcogenides of Mo and W, PtSe₂, InSe and GaSe were compared. The other properties, the metallic compounds and most of the other contacts weren't.", "properties": {"electron barrier": {"bar": "missed, with an error of 0.23 eV in a change of contact in spectra, against 0.20 for predicting no change, though it met the bar in devices and, over all the spectra, for a change of channel", "least_change_taken_as_resolved": "0.45 eV"}, "hole barrier": {"bar": "missed, with an error of 0.23 eV in a change of contact in spectra, against 0.20 for predicting no change, though it met the bar in devices and, over all the spectra, for a change of channel", "least_change_taken_as_resolved": "0.45 eV"}}, "failed": {"a barrier's change between two contacts, against spectra": "an error in a change of 0.23 eV, against a bar of 0.40 and 0.20 for predicting no change, though it beat that against devices"}}, "limits": "This is an ideal, clean and static contact to an undoped sheet, unlike a metal that is evaporated straight onto one. The free sheet's edges are moved rigidly, which leaves out the contact's screening of the gap and the mixing of their states. Barriers read from transistors can be far lower. Only pure Fe, Co and Ni have spin, and no charge density wave is looked for, though a contact's free top layer can relax into one. A thin slab's work function and the change in its vacuum level swing with its thickness, and the sheet can settle differently on each slab. Here the two slabs' changes are 0.13 eV apart (3.0% of the work function).", "notes": ["its edges are moved with the potential at its middle, so once carriers enter a band that lies on one side, the barriers can be off by about 0.3 eV"], "caution": "Some of these results are doubtful; see the notes after them.", "definitions": "The electron barrier is the sheet's conduction edge less the Fermi level, and the hole barrier the Fermi level less its valence edge. The spacing is between the two facing planes of atoms. The work of separation parts the two without letting either relax.", "free_sheet": {"structure": "Janus 2H", "lattice_A": [3.233, 3.233], "ionisation_energy_eV": 5.964, "electron_affinity_eV": 4.034}, "values": {"electron_barrier_eV": 0.398, "hole_barrier_eV": 1.532, "work_function_of_slab_underside_eV": 4.261, "vacuum_level_change_on_adding_sheet_eV": -0.484, "rigid_work_of_separation_J_per_m2": 0.701, "spacing_between_outer_planes_A": 2.65}, "cells": [{"contact_thickness": "5 planes", "contact_strains": [0.0281, -0.0287], "area_A2": 99.57, "weight": 0.5, "values": {"electron_barrier_eV": 0.417, "hole_barrier_eV": 1.513, "work_function_of_slab_underside_eV": 4.225, "vacuum_level_change_on_adding_sheet_eV": -0.421, "rigid_work_of_separation_J_per_m2": 0.714, "spacing_between_outer_planes_A": 2.646}, "largest_force_eV_per_A": 0.021, "structure_from_learned_potential": {"cell_A": [[-1.616, 8.4, 0.0], [-11.315, -2.8, 0.0], [0.0, 0.0, 28.106]], "symbols": ["W", "S", "Se", "W", "S", "Se", "W", "S", "Se", "W", "S", "Se", "W", "S", "Se", "W", "S", "Se", "W", "S", "Se", "W", "S", "Se", "W", "S", "Se", "W", "S", "Se", "W", "S", "Se", "Ag", "Ag", "Ag", "Ag", "Ag", "Ag", "Ag", "Ag", "Ag", "Ag", "Ag", "Ag", "Ag", "Ag", "Ag", "Ag", "Ag", "Ag", "Ag", "Ag", "Ag", "Ag", "Ag", "Ag", "Ag", "Ag", "Ag", "Ag", "Ag", "Ag", "Ag", "Ag", "Ag", "Ag", "Ag", "Ag", "Ag", "Ag", "Ag", "Ag", "Ag", "Ag", "Ag", "Ag", "Ag", "Ag", "Ag", "Ag", "Ag", "Ag", "Ag", "Ag", "Ag", "Ag", "Ag", "Ag", "Ag", "Ag", "Ag", "Ag"], "positions_A": [[-9.963, 0.313, 19.399], [-9.953, 2.185, 17.86], [-9.96, 2.178, 21.098], [-11.577, 3.117, 19.399], [-11.586, 4.982, 17.86], [-11.58, 4.981, 21.096], [-6.732, 0.3, 19.402], [-6.716, 2.166, 17.866], [-6.726, 2.167, 21.102], [-8.34, 3.104, 19.401], [-8.338, 4.966, 17.862], [-8.347, 4.971, 21.098], [-9.965, 5.909, 19.397], [-9.965, 7.778, 17.857], [-9.965, 7.772, 21.098], [-3.5, 0.304, 19.407], [-3.491, 2.172, 17.877], [-3.492, 2.172, 21.106], [-5.108, 3.104, 19.406], [-5.104, 4.964, 17.867], [-5.108, 4.971, 21.104], [-6.727, 5.9, 19.405], [-6.733, 7.761, 17.868], [-6.731, 7.766, 21.103], [-0.269, 0.315, 19.402], [-0.267, 2.187, 17.868], [-0.262, 2.18, 21.101], [-1.879, 3.115, 19.405], [-1.876, 4.982, 17.866], [-1.874, 4.982, 21.102], [-3.495, 5.912, 19.406], [-3.506, 7.772, 17.867], [-3.496, 7.777, 21.104], [-9.598, 3.476, 15.256], [-6.779, 4.238, 15.26], [-3.951, 4.888, 15.256], [-1.116, 5.546, 15.252], [-9.024, 0.689, 15.251], [-6.206, 1.448, 15.254], [-3.371, 2.099, 15.251], [-0.534, 2.758, 15.249], [-8.447, -2.098, 15.25], [-5.621, -1.34, 15.256], [-2.783, -0.691, 15.252], [0.048, -0.034, 15.253], [-11.248, 4.55, 13.22], [-8.419, 5.25, 13.22], [-5.59, 5.95, 13.22], [-2.762, 6.65, 13.22], [-10.709, 1.75, 13.22], [-7.88, 2.45, 13.22], [-5.052, 3.15, 13.22], [-2.223, 3.85, 13.22], [-10.17, -1.05, 13.22], [-7.342, -0.35, 13.22], [-4.513, 0.35, 13.22], [-1.684, 1.05, 13.22], [0.0, 0.0, 11.127], [-8.487, -2.1, 11.127], [-5.658, -1.4, 11.127], [-2.829, -0.7, 11.127], [-1.078, 5.6, 11.127], [-9.564, 3.5, 11.127], [-6.735, 4.2, 11.127], [-3.906, 4.9, 11.127], [-0.539, 2.8, 11.127], [-9.025, 0.7, 11.127], [-6.197, 1.4, 11.127], [-3.368, 2.1, 11.127], [-1.684, 1.05, 9.036], [-10.17, -1.05, 9.036], [-7.342, -0.35, 9.036], [-4.513, 0.35, 9.036], [-2.762, 6.65, 9.036], [-11.248, 4.55, 9.036], [-8.419, 5.25, 9.036], [-5.59, 5.95, 9.036], [-2.223, 3.85, 9.036], [-10.709, 1.75, 9.036], [-7.88, 2.45, 9.036], [-5.052, 3.15, 9.036], [-3.368, 2.1, 7.0], [-0.539, 2.8, 7.0], [-9.025, 0.7, 7.0], [-6.197, 1.4, 7.0], [-2.829, -0.7, 7.0], [0.0, 0.0, 7.0], [-8.487, -2.1, 7.0], [-5.658, -1.4, 7.0], [-3.906, 4.9, 7.0], [-1.078, 5.6, 7.0], [-9.564, 3.5, 7.0], [-6.735, 4.2, 7.0]]}, "structure_after_dft": {"cell_A": [[-1.616, 8.4, 0.0], [-11.315, -2.8, 0.0], [0.0, 0.0, 28.106]], "symbols": ["W", "S", "Se", "W", "S", "Se", "W", "S", "Se", "W", "S", "Se", "W", "S", "Se", "W", "S", "Se", "W", "S", "Se", "W", "S", "Se", "W", "S", "Se", "W", "S", "Se", "W", "S", "Se", "Ag", "Ag", "Ag", "Ag", "Ag", "Ag", "Ag", "Ag", "Ag", "Ag", "Ag", "Ag", "Ag", "Ag", "Ag", "Ag", "Ag", "Ag", "Ag", "Ag", "Ag", "Ag", "Ag", "Ag", "Ag", "Ag", "Ag", "Ag", "Ag", "Ag", "Ag", "Ag", "Ag", "Ag", "Ag", "Ag", "Ag", "Ag", "Ag", "Ag", "Ag", "Ag", "Ag", "Ag", "Ag", "Ag", "Ag", "Ag", "Ag", "Ag", "Ag", "Ag", "Ag", "Ag", "Ag", "Ag", "Ag", "Ag", "Ag", "Ag"], "positions_A": [[-9.96, 0.318, 19.388], [-9.949, 2.191, 17.845], [-9.957, 2.181, 21.094], [-11.571, 3.119, 19.39], [-11.581, 4.984, 17.847], [-11.58, 4.985, 21.09], [-6.729, 0.304, 19.392], [-6.715, 2.168, 17.849], [-6.722, 2.172, 21.094], [-8.336, 3.108, 19.39], [-8.335, 4.967, 17.847], [-8.343, 4.974, 21.094], [-9.959, 5.908, 19.389], [-9.964, 7.779, 17.847], [-9.965, 7.775, 21.091], [-3.5, 0.308, 19.389], [-3.492, 2.178, 17.853], [-3.491, 2.176, 21.092], [-5.106, 3.108, 19.39], [-5.102, 4.968, 17.847], [-5.105, 4.975, 21.094], [-6.724, 5.901, 19.392], [-6.737, 7.762, 17.85], [-6.729, 7.77, 21.093], [-0.266, 0.317, 19.385], [-0.267, 2.195, 17.849], [-0.262, 2.182, 21.088], [-1.877, 3.12, 19.389], [-1.869, 4.99, 17.848], [-1.873, 4.984, 21.093], [-3.491, 5.913, 19.39], [-3.51, 7.776, 17.848], [-3.496, 7.781, 21.09], [-9.604, 3.489, 15.201], [-6.78, 4.235, 15.192], [-3.963, 4.886, 15.201], [-1.13, 5.543, 15.209], [-9.013, 0.703, 15.192], [-6.211, 1.452, 15.21], [-3.373, 2.101, 15.212], [-0.52, 2.756, 15.21], [-8.455, -2.087, 15.192], [-5.623, -1.342, 15.212], [-2.775, -0.696, 15.205], [0.054, -0.04, 15.189], [-11.248, 4.55, 13.182], [-8.419, 5.25, 13.182], [-5.59, 5.95, 13.182], [-2.762, 6.65, 13.182], [-10.709, 1.75, 13.182], [-7.88, 2.45, 13.182], [-5.052, 3.15, 13.182], [-2.223, 3.85, 13.182], [-10.17, -1.05, 13.182], [-7.342, -0.35, 13.182], [-4.513, 0.35, 13.182], [-1.684, 1.05, 13.182], [0.0, 0.0, 11.132], [-8.487, -2.1, 11.132], [-5.658, -1.4, 11.132], [-2.829, -0.7, 11.132], [-1.078, 5.6, 11.132], [-9.564, 3.5, 11.132], [-6.735, 4.2, 11.132], [-3.906, 4.9, 11.132], [-0.539, 2.8, 11.132], [-9.025, 0.7, 11.132], [-6.197, 1.4, 11.132], [-3.368, 2.1, 11.132], [-1.684, 1.05, 9.086], [-10.17, -1.05, 9.086], [-7.342, -0.35, 9.086], [-4.513, 0.35, 9.086], [-2.762, 6.65, 9.086], [-11.248, 4.55, 9.086], [-8.419, 5.25, 9.086], [-5.59, 5.95, 9.086], [-2.223, 3.85, 9.086], [-10.709, 1.75, 9.086], [-7.88, 2.45, 9.086], [-5.052, 3.15, 9.086], [-3.368, 2.1, 7.076], [-0.539, 2.8, 7.076], [-9.025, 0.7, 7.076], [-6.197, 1.4, 7.076], [-2.829, -0.7, 7.076], [0.0, 0.0, 7.076], [-8.487, -2.1, 7.076], [-5.658, -1.4, 7.076], [-3.906, 4.9, 7.076], [-1.078, 5.6, 7.076], [-9.564, 3.5, 7.076], [-6.735, 4.2, 7.076]]}}, {"contact_thickness": "6 planes", "contact_strains": [0.0281, -0.0287], "area_A2": 99.57, "weight": 0.5, "values": {"electron_barrier_eV": 0.378, "hole_barrier_eV": 1.552, "work_function_of_slab_underside_eV": 4.298, "vacuum_level_change_on_adding_sheet_eV": -0.548, "rigid_work_of_separation_J_per_m2": 0.688, "spacing_between_outer_planes_A": 2.654}, "largest_force_eV_per_A": 0.021, "structure_from_learned_potential": {"cell_A": [[-1.616, 8.4, 0.0], [-11.315, -2.8, 0.0], [0.0, 0.0, 30.186]], "symbols": ["W", "S", "Se", "W", "S", "Se", "W", "S", "Se", "W", "S", "Se", "W", "S", "Se", "W", "S", "Se", "W", "S", "Se", "W", "S", "Se", "W", "S", "Se", "W", "S", "Se", "W", "S", "Se", "Ag", "Ag", "Ag", "Ag", "Ag", "Ag", "Ag", "Ag", "Ag", "Ag", "Ag", "Ag", "Ag", "Ag", "Ag", "Ag", "Ag", "Ag", "Ag", "Ag", "Ag", "Ag", "Ag", "Ag", "Ag", "Ag", "Ag", "Ag", "Ag", "Ag", "Ag", "Ag", "Ag", "Ag", "Ag", "Ag", "Ag", "Ag", "Ag", "Ag", "Ag", "Ag", "Ag", "Ag", "Ag", "Ag", "Ag", "Ag", "Ag", "Ag", "Ag", "Ag", "Ag", "Ag", "Ag", "Ag", "Ag", "Ag", "Ag", "Ag", "Ag", "Ag", "Ag", "Ag", "Ag", "Ag", "Ag", "Ag", "Ag", "Ag", "Ag", "Ag"], "positions_A": [[-9.966, 0.318, 21.48], [-9.957, 2.191, 19.942], [-9.964, 2.182, 23.179], [-11.581, 3.121, 21.481], [-11.59, 4.987, 19.942], [-11.583, 4.985, 23.178], [-6.735, 0.306, 21.483], [-6.72, 2.172, 19.948], [-6.73, 2.173, 23.183], [-8.344, 3.11, 21.482], [-8.342, 4.972, 19.945], [-8.35, 4.977, 23.179], [-9.968, 5.914, 21.479], [-9.968, 7.783, 19.939], [-9.969, 7.777, 23.179], [-3.504, 0.31, 21.488], [-3.495, 2.177, 19.958], [-3.496, 2.178, 23.186], [-5.113, 3.11, 21.486], [-5.109, 4.97, 19.949], [-5.112, 4.977, 23.185], [-6.731, 5.907, 21.486], [-6.737, 7.768, 19.949], [-6.735, 7.773, 23.184], [-0.272, 0.319, 21.484], [-0.27, 2.191, 19.95], [-0.265, 2.185, 23.182], [-1.883, 3.12, 21.486], [-1.88, 4.987, 19.948], [-1.878, 4.987, 23.184], [-3.498, 5.917, 21.487], [-3.51, 7.777, 19.949], [-3.5, 7.782, 23.185], [-9.602, 3.474, 17.339], [-6.783, 4.241, 17.342], [-3.954, 4.887, 17.339], [-1.119, 5.543, 17.335], [-9.023, 0.688, 17.334], [-6.206, 1.452, 17.337], [-3.37, 2.099, 17.334], [-0.534, 2.757, 17.332], [-8.442, -2.098, 17.333], [-5.617, -1.335, 17.34], [-2.779, -0.689, 17.336], [0.052, -0.035, 17.337], [-11.248, 4.55, 15.302], [-8.419, 5.25, 15.302], [-5.59, 5.95, 15.302], [-2.762, 6.65, 15.302], [-10.709, 1.75, 15.302], [-7.88, 2.45, 15.302], [-5.052, 3.15, 15.302], [-2.223, 3.85, 15.302], [-10.17, -1.05, 15.302], [-7.342, -0.35, 15.302], [-4.513, 0.35, 15.302], [-1.684, 1.05, 15.302], [0.0, 0.0, 13.212], [-8.487, -2.1, 13.212], [-5.658, -1.4, 13.212], [-2.829, -0.7, 13.212], [-1.078, 5.6, 13.212], [-9.564, 3.5, 13.212], [-6.735, 4.2, 13.212], [-3.906, 4.9, 13.212], [-0.539, 2.8, 13.212], [-9.025, 0.7, 13.212], [-6.197, 1.4, 13.212], [-3.368, 2.1, 13.212], [-1.684, 1.05, 11.126], [-10.17, -1.05, 11.126], [-7.342, -0.35, 11.126], [-4.513, 0.35, 11.126], [-2.762, 6.65, 11.126], [-11.248, 4.55, 11.126], [-8.419, 5.25, 11.126], [-5.59, 5.95, 11.126], [-2.223, 3.85, 11.126], [-10.709, 1.75, 11.126], [-7.88, 2.45, 11.126], [-5.052, 3.15, 11.126], [-3.368, 2.1, 9.036], [-0.539, 2.8, 9.036], [-9.025, 0.7, 9.036], [-6.197, 1.4, 9.036], [-2.829, -0.7, 9.036], [0.0, 0.0, 9.036], [-8.487, -2.1, 9.036], [-5.658, -1.4, 9.036], [-3.906, 4.9, 9.036], [-1.078, 5.6, 9.036], [-9.564, 3.5, 9.036], [-6.735, 4.2, 9.036], [-5.052, 3.15, 7.0], [-2.223, 3.85, 7.0], [-10.709, 1.75, 7.0], [-7.88, 2.45, 7.0], [-4.513, 0.35, 7.0], [-1.684, 1.05, 7.0], [-10.17, -1.05, 7.0], [-7.342, -0.35, 7.0], [-5.59, 5.95, 7.0], [-2.762, 6.65, 7.0], [-11.248, 4.55, 7.0], [-8.419, 5.25, 7.0]]}, "structure_after_dft": {"cell_A": [[-1.616, 8.4, 0.0], [-11.315, -2.8, 0.0], [0.0, 0.0, 30.186]], "symbols": ["W", "S", "Se", "W", "S", "Se", "W", "S", "Se", "W", "S", "Se", "W", "S", "Se", "W", "S", "Se", "W", "S", "Se", "W", "S", "Se", "W", "S", "Se", "W", "S", "Se", "W", "S", "Se", "Ag", "Ag", "Ag", "Ag", "Ag", "Ag", "Ag", "Ag", "Ag", "Ag", "Ag", "Ag", "Ag", "Ag", "Ag", "Ag", "Ag", "Ag", "Ag", "Ag", "Ag", "Ag", "Ag", "Ag", "Ag", "Ag", "Ag", "Ag", "Ag", "Ag", "Ag", "Ag", "Ag", "Ag", "Ag", "Ag", "Ag", "Ag", "Ag", "Ag", "Ag", "Ag", "Ag", "Ag", "Ag", "Ag", "Ag", "Ag", "Ag", "Ag", "Ag", "Ag", "Ag", "Ag", "Ag", "Ag", "Ag", "Ag", "Ag", "Ag", "Ag", "Ag", "Ag", "Ag", "Ag", "Ag", "Ag", "Ag", "Ag", "Ag", "Ag", "Ag"], "positions_A": [[-9.965, 0.324, 21.457], [-9.954, 2.196, 19.915], [-9.961, 2.187, 23.162], [-11.575, 3.125, 21.46], [-11.585, 4.99, 19.916], [-11.585, 4.991, 23.159], [-6.734, 0.309, 21.461], [-6.72, 2.173, 19.918], [-6.726, 2.178, 23.161], [-8.34, 3.114, 21.46], [-8.34, 4.972, 19.917], [-8.347, 4.98, 23.163], [-9.964, 5.914, 21.459], [-9.968, 7.784, 19.917], [-9.969, 7.781, 23.16], [-3.505, 0.312, 21.457], [-3.496, 2.182, 19.92], [-3.495, 2.182, 23.158], [-5.11, 3.113, 21.458], [-5.106, 4.973, 19.915], [-5.108, 4.98, 23.161], [-6.728, 5.906, 21.46], [-6.742, 7.766, 19.919], [-6.733, 7.776, 23.161], [-0.271, 0.322, 21.454], [-0.271, 2.201, 19.918], [-0.267, 2.188, 23.156], [-1.882, 3.126, 21.457], [-1.873, 4.996, 19.917], [-1.877, 4.99, 23.161], [-3.495, 5.918, 21.458], [-3.513, 7.782, 19.916], [-3.5, 7.786, 23.156], [-9.603, 3.489, 17.262], [-6.781, 4.24, 17.253], [-3.962, 4.886, 17.262], [-1.127, 5.538, 17.271], [-9.013, 0.702, 17.251], [-6.212, 1.457, 17.271], [-3.373, 2.1, 17.274], [-0.519, 2.75, 17.272], [-8.455, -2.087, 17.251], [-5.625, -1.337, 17.275], [-2.776, -0.696, 17.268], [0.054, -0.044, 17.25], [-11.248, 4.55, 15.245], [-8.419, 5.25, 15.245], [-5.59, 5.95, 15.245], [-2.762, 6.65, 15.245], [-10.709, 1.75, 15.245], [-7.88, 2.45, 15.245], [-5.052, 3.15, 15.245], [-2.223, 3.85, 15.245], [-10.17, -1.05, 15.245], [-7.342, -0.35, 15.245], [-4.513, 0.35, 15.245], [-1.684, 1.05, 15.245], [0.0, 0.0, 13.202], [-8.487, -2.1, 13.202], [-5.658, -1.4, 13.202], [-2.829, -0.7, 13.202], [-1.078, 5.6, 13.202], [-9.564, 3.5, 13.202], [-6.735, 4.2, 13.202], [-3.906, 4.9, 13.202], [-0.539, 2.8, 13.202], [-9.025, 0.7, 13.202], [-6.197, 1.4, 13.202], [-3.368, 2.1, 13.202], [-1.684, 1.05, 11.156], [-10.17, -1.05, 11.156], [-7.342, -0.35, 11.156], [-4.513, 0.35, 11.156], [-2.762, 6.65, 11.156], [-11.248, 4.55, 11.156], [-8.419, 5.25, 11.156], [-5.59, 5.95, 11.156], [-2.223, 3.85, 11.156], [-10.709, 1.75, 11.156], [-7.88, 2.45, 11.156], [-5.052, 3.15, 11.156], [-3.368, 2.1, 9.118], [-0.539, 2.8, 9.118], [-9.025, 0.7, 9.118], [-6.197, 1.4, 9.118], [-2.829, -0.7, 9.118], [0.0, 0.0, 9.118], [-8.487, -2.1, 9.118], [-5.658, -1.4, 9.118], [-3.906, 4.9, 9.118], [-1.078, 5.6, 9.118], [-9.564, 3.5, 9.118], [-6.735, 4.2, 9.118], [-5.052, 3.15, 7.106], [-2.223, 3.85, 7.106], [-10.709, 1.75, 7.106], [-7.88, 2.45, 7.106], [-4.513, 0.35, 7.106], [-1.684, 1.05, 7.106], [-10.17, -1.05, 7.106], [-7.342, -0.35, 7.106], [-5.59, 5.95, 7.106], [-2.762, 6.65, 7.106], [-11.248, 4.55, 7.106], [-8.419, 5.25, 7.106]]}}], "notes_on_the_results": {"notes": ["the sheet is polar, so its ionisation energy and affinity are those of the side that faces the contact; on the free sheet's far side the vacuum level differs from that side's by −0.71 eV, in r²SCAN+rVV10", "some of the sheet's atoms lie about a bond's length from the contact's, so mixed states may lie in its gap"]}, "run_times": ["starting structure from the learned potential PET-MAD, 2 runs (93 to 105 atoms): 42 to 60 s each on 16 vCPUs (AMD EPYC).", "r²SCAN+rVV10 relaxation in our DFT code (93 atoms): 463 s on 16 vCPUs (AMD EPYC).", "r²SCAN+rVV10 single point in our DFT code, 2 runs (93 to 105 atoms): 175 to 225 s each on 60 vCPUs (AMD EPYC).", "r²SCAN+rVV10 single points on the whole and its two parts in our DFT code (93 atoms): 349 s on 16 vCPUs (AMD EPYC).", "r²SCAN+rVV10 relaxation in our DFT code (105 atoms): 173 s on 60 vCPUs (AMD EPYC).", "r²SCAN+rVV10 single points on the whole and its two parts in our DFT code (105 atoms): 123 s on 60 vCPUs (AMD EPYC).", "single point in r²SCAN+rVV10, in our DFT code, 2 runs (60 to 72 atoms): 50 to 75 s each on 16 vCPUs (AMD EPYC)."]}